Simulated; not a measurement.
{"material": "amorphous SiO₂/largely crystalline HfO₂ with an oxide layer of Gd, at 3.6×10¹⁴ cations/cm²", "family": "thinner and thicker dipole layers between amorphous silica and largely crystalline hafnia", "design": {"dopant": "Gd", "codopant": null, "share": 50, "cations": 4}, "added_cations_1e14_per_cm2": {"Gd": 3.63}, "method": "Learned potentials made this structure. NEP89 quenched the two films, and PET-MAD relaxed them, and then, with every mass set to 25 u, melted the middle of the stack at 5000 K, held it at 3200 K for 4.5 ps, cooled it to 1400 K in 9 ps and then to 100 K, and relaxed it. r²SCAN in VASP at 420 eV (PAW, Γ point, dipole correction) then relaxed it for up to 12 steps, towards 0.12 eV/Å. Atoms tagged 0 stayed where the potentials put them, and those tagged 2 moved as one body. A threshold shift is the vacuum step of a blank, which is the same stack with a layer of HfO₂, less this stack's. The learned potential is poor for open 4f shells, so it melted Y in place of Gd, and only the DFT relaxation tells the two apart. There Gd is trivalent, with its 4f electrons held in the core, so their levels are left out of the gap. Our DFT code has no PAW file of Eu, Gd or Yb with 4f in the core, so VASP calculated these cells. The undoped ones are our DFT code's. The blank's layer has as many cations as this one. What HSE06 adds to the blank is taken from a blank with eight. No cell was tested for whether bonds still join the silica to the hafnia.", "check_against_measurements": "At this dose the method failed its check. With La, Al and Y, mean shifts from the blank were 0.165 V off, where predicting no shift gives 0.166, though the three came out in the measured order. From the stack with no layer, which wasn't the check's zero, they were 0.05 V off. The measured values were interpolated or scaled from other doses, and the other elements and quantities are unchecked at this one. Measured with Gd alone, in other stacks: about −0.35 V from a cap of unknown dose, though +0.11 V without the gate's silicon overlayer (Caraveo-Frescas et al., Applied Physics Letters, 2012).", "limits": "There is no silicon channel, gate metal or fixed charge, and the layer was put at the interface by hand. The potentials have no explicit long-range electrostatics. PET-MAD's energies favour large dipoles more than r²SCAN's do, so it probably exaggerates differences between layers. The slab's free faces can set its gap. The melt's height is fixed by an assumed volume for each oxide, which the added thickness mostly repeats.", "note": "This is one small glass. Its step scatters from glass to glass by 0.6 to 1.2 V, depending on the layer, so only the mean of many is a prediction. A state's shares are of its weight inside VASP's PAW spheres, and another division would give other shares.", "zero_of_the_shifts": "The blank only adds HfO₂ to HfO₂, which should shift nothing, yet its vacuum step lies 0.21 ± 0.05 V from that of the stack with no layer, for an unknown cause. So the zero of these shifts is unsure by about that much, and those from the blank were mostly more negative than the measured ones.", "threshold_shift_of_all_cells_V": {"mean": -0.266, "standard_error": 0.08, "cells": 127, "mean_from_the_stack_with_no_layer": -0.051}, "r2SCAN": {"vacuum_step_hafnia_less_silica_eV": -1.02, "slab_gap_eV": 4.537, "highest_filled_state_shares": {"Si": 0.0, "O": 0.95, "Hf": 0.05, "Gd": 0.01}, "lowest_empty_state_shares": {"Si": 0.0, "O": 0.15, "Hf": 0.85, "Gd": 0.0}, "threshold_shift_V": 0.331, "largest_force_left_eV_per_angstrom": 0.113, "dopants": {"Gd": {"effective_coordination_number": 5.97, "oxygen_bond_angstrom": 2.337, "share_of_its_oxygens_on_Si": 0.58, "share_of_its_oxygens_on_Hf": 0.58}}, "Si_O_Si_bridges": 41, "oxygens_on_one_Si": 14, "O_O_bonds": 0}, "structure_from_the_learned_potentials": {"cell_angstrom": [10.5, 10.5, 28.0], "elements": "Si O O O O O O O O O Si O Si O O Si Si Si O O O O Si O O O O O Si O O Si O O O Si Si O O O O O O O O Si O Si O O Si Si Si O Si Si Si Si O O Si O O Si O O O Si O O Si O O O Hf Hf Hf O O Hf Hf O O O O Hf O O O Hf O O Hf O O O Hf O O Hf Hf Hf O Hf O O O O Hf O Hf O O O Hf Hf O O O O Hf O Hf O Hf O O O O Hf O O O O O O O Hf O O O O Hf Hf Gd O O O O Gd Gd O O Gd", "tags": "1011111110001011000010010010010011111100010010001011111110001100110001112112111111112222111212121212212112212222211121222121221212221121112112221111111111", "positions_angstrom": [[5.419, 5.489, 12.421], [1.604, 3.578, 8.69], [8.853, 1.62, 9.849], [0.432, 2.777, 10.899], [4.42, 6.632, 12.982], [4.631, 8.666, 10.647], [8.274, 9.614, 9.89], [5.477, 5.361, 10.819], [2.093, 10.396, 14.159], [5.848, 6.997, 9.053], [1.526, 3.075, 7.157], [8.261, 9.441, 5.426], [5.459, 9.5, 11.794], [1.726, 1.472, 7.092], [9.356, 7.877, 11.962], [10.398, 7.492, 13.161], [8.939, 3.014, 6.072], [4.393, 4.19, 7.099], [9.164, 0.213, 7.549], [5.529, 4.785, 6.04], [5.323, 0.384, 10.877], [5.599, 0.946, 6.254], [9.341, 0.075, 5.931], [0.326, 0.151, 10.024], [7.541, 5.536, 7.61], [2.897, 3.779, 6.493], [3.279, 1.917, 13.031], [0.413, 10.182, 5.669], [8.28, 0.438, 8.869], [1.4, 7.047, 12.45], [4.138, 5.215, 8.332], [7.196, 8.347, 6.058], [0.916, 5.414, 10.449], [6.914, 8.735, 11.946], [2.757, 10.354, 10.062], [10.128, 1.371, 10.836], [1.423, 9.615, 9.526], [4.897, 3.96, 12.812], [1.435, 9.415, 7.909], [3.192, 10.084, 6.021], [8.231, 4.339, 5.369], [9.882, 0.848, 12.344], [5.116, 2.912, 7.795], [6.744, 0.899, 8.584], [8.19, 7.033, 9.941], [7.1, 5.345, 6.05], [7.702, 2.66, 7.096], [7.386, 6.855, 8.554], [3.713, 8.278, 15.09], [7.171, 6.848, 5.37], [1.436, 3.872, 10.268], [4.638, 6.074, 9.622], [3.57, 9.773, 14.441], [6.736, 5.621, 13.365], [4.316, 10.066, 9.839], [8.206, 8.352, 10.922], [7.264, 0.475, 15.409], [1.708, 10.411, 6.653], [7.702, 8.119, 7.587], [9.097, 1.572, 5.28], [3.318, 3.426, 12.597], [2.52, 4.274, 13.745], [4.488, 10.1, 8.25], [6.295, 1.896, 7.393], [1.159, 8.128, 10.106], [4.101, 0.268, 15.623], [5.653, 8.899, 6.076], [4.717, 10.113, 6.641], [10.487, 3.394, 6.583], [2.851, 3.765, 11.071], [1.719, 6.784, 10.811], [3.234, 6.58, 10.285], [4.708, 5.956, 22.72], [1.024, 5.891, 19.134], [5.044, 5.737, 17.489], [6.147, 9.459, 21.193], [0.098, 2.573, 16.897], [10.113, 6.287, 14.224], [8.842, 6.122, 18.372], [7.888, 0.585, 18.686], [1.769, 7.681, 18.383], [0.326, 2.141, 14.945], [6.591, 2.488, 19.116], [6.401, 5.895, 19.032], [2.267, 5.958, 22.668], [0.897, 2.458, 21.188], [9.959, 9.458, 22.719], [5.032, 0.709, 20.902], [4.158, 0.961, 18.191], [5.249, 2.488, 17.572], [6.243, 9.596, 18.966], [10.281, 7.708, 20.905], [5.0, 9.69, 17.198], [5.034, 7.707, 20.906], [3.208, 9.127, 17.94], [10.283, 4.209, 20.904], [10.472, 0.292, 14.137], [2.267, 2.458, 22.661], [0.741, 7.262, 16.758], [8.813, 4.206, 22.297], [6.15, 2.458, 21.198], [8.003, 4.232, 18.478], [9.959, 5.957, 22.719], [7.556, 7.716, 18.326], [4.536, 2.954, 15.792], [5.033, 4.206, 20.905], [2.308, 0.705, 20.706], [6.594, 4.157, 17.021], [0.898, 5.959, 21.193], [2.267, 9.461, 22.666], [3.561, 4.205, 22.294], [7.518, 2.46, 22.675], [7.561, 4.203, 20.712], [6.696, 0.903, 16.992], [2.229, 4.373, 18.579], [9.642, 6.224, 16.228], [7.56, 0.713, 20.713], [1.374, 0.945, 16.89], [7.56, 7.707, 20.712], [4.708, 9.457, 22.717], [3.561, 0.706, 22.291], [8.859, 0.242, 15.383], [6.147, 5.956, 21.195], [7.923, 7.186, 16.207], [3.562, 7.706, 22.295], [7.517, 9.461, 22.666], [5.667, 7.716, 17.254], [2.311, 4.209, 20.707], [0.983, 9.451, 19.108], [8.812, 7.707, 22.296], [9.961, 2.456, 22.717], [10.281, 0.707, 20.901], [3.183, 6.25, 17.884], [1.292, 2.495, 18.99], [4.708, 2.455, 22.72], [4.189, 3.978, 18.372], [6.877, 1.729, 14.507], [2.222, 0.46, 18.566], [7.518, 5.959, 22.668], [0.035, 8.805, 14.037], [1.626, 3.865, 16.738], [2.31, 7.707, 20.711], [0.898, 9.458, 21.192], [8.813, 0.707, 22.296], [2.815, 6.298, 14.433], [4.879, 5.738, 15.499], [9.332, 4.264, 16.719], [6.442, 9.557, 15.429], [9.033, 2.251, 18.278], [6.194, 3.742, 14.69], [2.637, 2.088, 15.071], [8.712, 9.359, 18.302], [4.707, 9.629, 13.212], [6.049, 7.483, 14.724]]}, "structure_after_r2SCAN": {"cell_angstrom": [10.5, 10.5, 28.0], "elements": "Si O O O O O O O O O Si O Si O O Si Si Si O O O O Si O O O O O Si O O Si O O O Si Si O O O O O O O O Si O Si O O Si Si Si O Si Si Si Si O O Si O O Si O O O Si O O Si O O O Hf Hf Hf O O Hf Hf O O O O Hf O O O Hf O O Hf O O O Hf O O Hf Hf Hf O Hf O O O O Hf O Hf O O O Hf Hf O O O O Hf O Hf O Hf O O O O Hf O O O O O O O Hf O O O O Hf Hf Gd O O O O Gd Gd O O Gd", "tags": "1011111110001011000010010010010011111100010010001011111110001100110001112112111111112222111212121212212112212222211121222121221212221121112112221111111111", "positions_angstrom": [[5.551, 5.38, 12.3], [1.604, 3.578, 8.69], [8.871, 1.588, 9.883], [0.489, 2.733, 10.914], [4.564, 6.495, 12.925], [4.694, 8.615, 10.592], [8.306, 9.587, 9.853], [5.533, 5.263, 10.705], [2.278, 10.204, 14.018], [5.848, 6.997, 9.053], [1.526, 3.075, 7.157], [8.261, 9.441, 5.426], [5.583, 9.414, 11.708], [1.726, 1.472, 7.092], [9.488, 7.858, 11.878], [10.495, 7.416, 13.094], [8.939, 3.014, 6.072], [4.393, 4.19, 7.099], [9.164, 0.213, 7.549], [5.529, 4.785, 6.04], [5.404, 0.323, 10.847], [5.599, 0.946, 6.254], [9.341, 0.075, 5.931], [0.356, 0.133, 9.984], [7.541, 5.536, 7.61], [2.897, 3.779, 6.493], [3.44, 1.792, 12.806], [0.413, 10.182, 5.669], [8.28, 0.438, 8.869], [1.505, 7.027, 12.432], [4.138, 5.215, 8.332], [7.196, 8.347, 6.058], [0.964, 5.377, 10.475], [7.021, 8.638, 11.892], [2.785, 10.294, 10.095], [10.175, 1.33, 10.836], [1.449, 9.58, 9.524], [5.088, 3.827, 12.669], [1.435, 9.415, 7.909], [3.192, 10.084, 6.021], [8.231, 4.339, 5.369], [9.991, 0.743, 12.333], [5.116, 2.912, 7.795], [6.744, 0.899, 8.584], [8.251, 6.992, 9.9], [7.1, 5.345, 6.05], [7.702, 2.66, 7.096], [7.386, 6.855, 8.554], [3.968, 8.141, 15.04], [7.171, 6.848, 5.37], [1.478, 3.839, 10.271], [4.657, 6.052, 9.604], [3.748, 9.599, 14.337], [6.948, 5.537, 13.115], [4.343, 10.036, 9.837], [8.315, 8.311, 10.866], [7.56, 0.375, 15.222], [1.708, 10.411, 6.653], [7.702, 8.119, 7.587], [9.097, 1.572, 5.28], [3.5, 3.325, 12.448], [2.748, 4.145, 13.644], [4.488, 10.1, 8.25], [6.295, 1.896, 7.393], [1.199, 8.082, 10.075], [4.328, 0.128, 15.46], [5.653, 8.899, 6.076], [4.717, 10.113, 6.641], [10.487, 3.394, 6.583], [2.943, 3.722, 10.972], [1.771, 6.754, 10.806], [3.282, 6.558, 10.294], [5.052, 5.82, 22.428], [1.371, 5.769, 18.85], [5.383, 5.615, 17.268], [6.491, 9.323, 20.901], [0.378, 2.462, 16.668], [10.137, 6.154, 14.05], [9.163, 6.005, 18.138], [8.203, 0.463, 18.401], [2.102, 7.543, 18.092], [0.596, 2.067, 14.737], [6.908, 2.362, 18.856], [6.744, 5.756, 18.784], [2.61, 5.822, 22.377], [1.24, 2.322, 20.896], [10.303, 9.322, 22.428], [5.376, 0.573, 20.61], [4.427, 0.868, 17.94], [5.552, 2.371, 17.341], [6.564, 9.489, 18.702], [10.625, 7.572, 20.613], [5.297, 9.561, 16.976], [5.377, 7.571, 20.615], [3.526, 9.001, 17.739], [10.626, 4.073, 20.612], [10.708, 0.183, 14.07], [2.61, 2.322, 22.369], [1.15, 7.037, 16.415], [9.157, 4.07, 22.005], [6.494, 2.322, 20.906], [8.315, 4.104, 18.24], [10.303, 5.821, 22.428], [7.858, 7.603, 18.085], [4.91, 2.798, 15.545], [5.376, 4.071, 20.614], [2.652, 0.57, 20.414], [6.909, 4.031, 16.795], [1.242, 5.823, 20.902], [2.61, 9.326, 22.375], [3.904, 4.069, 22.002], [7.861, 2.325, 22.384], [7.904, 4.067, 20.421], [6.949, 0.82, 16.762], [2.56, 4.245, 18.307], [9.909, 6.108, 16.058], [7.904, 0.577, 20.421], [1.597, 0.788, 16.653], [7.903, 7.572, 20.42], [5.051, 9.321, 22.425], [3.904, 0.57, 22.0], [9.166, 0.239, 15.416], [6.491, 5.821, 20.904], [8.196, 7.077, 16.037], [3.905, 7.57, 22.003], [7.861, 9.325, 22.375], [5.944, 7.595, 17.06], [2.654, 4.073, 20.416], [1.299, 9.291, 18.823], [9.156, 7.571, 22.004], [10.305, 2.32, 22.425], [10.625, 0.571, 20.61], [3.482, 6.109, 17.516], [1.613, 2.376, 18.717], [5.052, 2.319, 22.428], [4.501, 3.879, 18.112], [7.219, 1.55, 14.208], [2.518, 0.32, 18.295], [7.861, 5.823, 22.377], [0.071, 8.703, 14.02], [1.935, 3.745, 16.485], [2.654, 7.571, 20.419], [1.241, 9.322, 20.9], [9.157, 0.571, 22.004], [3.038, 6.094, 14.593], [5.209, 5.571, 15.312], [9.631, 4.148, 16.487], [6.755, 9.454, 15.236], [9.332, 2.143, 18.049], [6.594, 3.61, 14.445], [2.937, 1.976, 14.897], [9.014, 9.229, 18.074], [4.881, 9.462, 13.14], [6.294, 7.394, 14.462]]}, "run_times": ["melt and quench of 2 cells with the learned potential PET-MAD, 64 runs (154 atoms): 1,945 to 4,539 s each on 4 vCPUs (AMD EPYC, Intel Xeon).", "r²SCAN relaxation in VASP, 128 runs (154 atoms): 628 to 22,147 s each on 16 vCPUs (AMD EPYC, Intel Xeon).", "HSE06 single point in VASP, 4 runs (154 atoms): 990 to 1,889 s each on 16 vCPUs (AMD EPYC)."]}